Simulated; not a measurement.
{"formula": "ZrPtSi", "space_group": "Pnma", "property": "dilute substitutional solute", "of": {"solute": "B", "on_the_site_of": "Si"}, "method": {"name": "r²SCAN supercell, relaxed in a fixed cell and corrected for its strain", "program": "dft", "known_error": "In pure non-magnetic metals, plain r²SCAN missed 22 measured heats of solution by 0.13 eV on average and up to 0.5, 32 changes of volume by 0.6 Å³ and up to 3.8, with transition metals' the worst, and 18 bindings with a vacancy by 0.07 eV and up to 0.2, and all three heats at saturation were 0.3 to 0.7 eV too high; no compound was checked."}, "notes": ["One atom of B took the place of one of Si in a supercell of 48 atoms that repeats every 10.1 Å, and the atoms were relaxed in the fixed cell.", "The values leave out spin–orbit coupling."], "structure": {"cell": {"a": 6.629, "b": 3.912, "c": 7.567}, "sites": [["Zr", "4c", 0.024, 0.25, 0.1781], ["Pt", "4c", 0.1453, 0.25, 0.5647], ["Si", "4c", 0.2641, 0.25, 0.8785]], "relaxed_in": "r²SCAN", "starting_structure": "a measured one from the Crystallography Open Database"}, "values": {"replaces": "Si", "heat_of_solution_from_its_element_eV": 0.18, "chemical_potential_of_the_replaced_atom_for_that_heat_from_its_element_eV": -1.29, "heat_of_solution_at_saturation_eV": 1.09, "change_of_volume_Å3_per_solute_atom": -6.6}, "ground_state": {"method": "r²SCAN", "program": "dft", "energy_above_hull_meV_per_atom": 0, "magnetic_order": "none"}, "notes_on_the_results": {"notes": ["Its heat of solution on Si is 0.18 eV, counted from α-rhombohedral B (space group R-3m). That is for the growth of the host that favours the solute most, with a chemical potential, counted from the element at 0 K, of −1.29 eV for Si, in equilibrium with solid ZrPt from the Materials Project. At saturation the heat on Si is 1.09 eV, with chemical potentials, counted from the elements at 0 K, of −0.88 eV for B and −1.26 eV for Si, in equilibrium with solid ZrB₂ from the Materials Project, solid ZrPt₃ from the Materials Project and solid Zr₇Pt₁₀ from the Materials Project. The higher the heat at saturation, the less dissolves there. The other elements' sites weren't calculated, and may be cheaper.", "Relaxing moves the nearest atoms: 4 Pt by between 0.12 Å inwards and 0.02 Å outwards; 5 Zr by 0.09 Å inwards on average. The B ends 0.16 Å off the site, and as nearest neighbours has 4 Pt at 2.38 to 2.75 Å and 5 Zr at 2.58 to 2.83 Å. By the cell's stress and the host's bulk modulus, each atom of B would shrink the crystal by 6.6 Å³, or 40% of a mean atom's volume. For the fixed cell's strain, 0.02 eV has been taken off its energy there. This state has no moments, and no run started with one on the solute.", "No site between the atoms was calculated, and B usually prefers one in a metal. The cell was relaxed again after the B had been pushed 0.3 Å off its place, so that no symmetry could hold it. That gained no more than 0.02 eV. A lower form may still have been missed. Zero-point motion and the entropy of vibrations are left out."]}, "run_times": {"this_property": ["Choice of a supercell: 2 s on 16 vCPUs (AMD EPYC).", "r²SCAN single point, 5 runs: from 10 s (12 atoms, 864 k-points) to 1.9 min (48 atoms, 6×6×6 k-mesh) on 16 vCPUs (AMD EPYC), summing to 3.5 min.", "r²SCAN relaxation in a fixed cell, 3 runs (48 atoms, 3×3×3 k-mesh): from 37 s (4 steps) to 63 s (6 steps) on 16 vCPUs (AMD EPYC), summing to 2.4 min.", "Together these used 94 vCPU-minutes.", "Its runs, timed or not, include those on the perfect crystal, but not any shared ones behind its elements' energies and its competing phases."]}}